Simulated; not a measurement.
{"formula": "ScAs3S6", "space_group": "P2_1/m", "property": "band gap under pressure", "method": {"name": "r²SCAN+rVV10, from cells of slightly less and more volume with the shape and atoms relaxed, at 0 K", "program": "dft", "known_error": "In our tests of r²SCAN on nine mostly stiff crystals without moments, the gap's dE/d ln V was on average 1.0 eV from the measured one and its dE/dP 7 meV per GPa, though a soft crystal's error per GPa can be many times that."}, "notes": ["Its molecules, chains or layers are only weakly bound to one another, so the modulus, and any slope per GPa, is rough."], "caution": "Some of these results are doubtful; see the notes after them.", "structure": {"cell": {"a": 10.921, "b": 3.531, "c": 11.407, "beta": 101.94}, "sites": [["Sc", "2e", 0.1827, 0.25, 0.0266], ["As", "2e", 0.3308, 0.25, 0.426], ["As", "2e", 0.6021, 0.25, 0.1546], ["As", "2e", 0.9607, 0.25, 0.72], ["S", "2e", 0.1191, 0.25, 0.4318], ["S", "2e", 0.2558, 0.25, 0.7905], ["S", "2e", 0.6226, 0.25, 0.4379], ["S", "2e", 0.6296, 0.25, 0.9642], ["S", "2e", 0.7835, 0.25, 0.7922], ["S", "2e", 0.9636, 0.25, 0.1042]], "relaxed_in": "r²SCAN+rVV10", "starting_structure": "a guess, made by putting other elements into a known structure and scaling its cell"}, "values": {"gap_slope_with_pressure_meV_per_GPa": -26.1, "gap_slope_with_log_volume_eV": 0.6, "least_direct_gap_slope_with_log_volume_eV": 0.59, "hydrostatic_bulk_modulus_GPa": 23.0}, "ground_state": {"method": "r²SCAN+rVV10", "program": "dft", "energy_above_hull_meV_per_atom": 63, "band_gap_eV": 0.75, "magnetic_order": "none"}, "notes_on_the_results": {"notes": ["With 2% less and more volume (steps of 0.02 in ln V), and the shape and atoms relaxed, the pressure changes by +0.52 and −0.40 GPa, which is a bulk modulus of 23.0 GPa. Each 1% of volume changes a by 0.26%, b by 0.02% and c by 0.74%, and the angles too.", "The r²SCAN+rVV10 gap changes by −8 meV when squeezed and by +16 meV when stretched, so dE/d ln V is 0.60 eV and dE/dP is −26.1 meV per GPa. The two sides differ, so that slope is rough.", "The gap stays direct, so the least direct gap has nearly the same slope.", "A slope of under 1 eV in the volume is within the method's error, so even its sign is unsure.", "The remaining notes are on the crystal's structure and ground state.", "At its size, the gap in r²SCAN+rVV10 is typically 20 to 40% too narrow, by our tests, and can be under half the real one."]}, "run_times": {"this_property": ["r²SCAN+rVV10 relaxation in a fixed cell, 9 runs (20 atoms, 96 k-points): from 27 s (4 steps) to 54 s (7 steps) on 16 vCPUs (AMD EPYC), summing to 5.7 min.", "r²SCAN+rVV10 single point with band energies, 3 runs (20 atoms, 56 k-points): from 10 s (bands at 35 k-points) to 13 s (bands at 31 k-points) on 16 vCPUs (AMD EPYC), summing to 35 s.", "Together these used 1.7 vCPU-hours."]}}